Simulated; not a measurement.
{"material": "amorphous SiO₂/largely crystalline HfO₂ with an oxide layer of 50% Ba and 50% Nb", "family": "dipole layers between amorphous silica and largely crystalline hafnia", "design": {"dopant": "Ba", "codopant": "Nb", "share": 50}, "added_cations_1e14_per_cm2": {"Ba": 3.63, "Nb": 3.63}, "method": "Learned potentials made this structure. NEP89 quenched the two films, and PET-MAD relaxed them, and then, with every mass set to 25 u, melted the middle of the stack at 5000 K, held it at 3200 K for 4.5 ps, cooled it to 1400 K in 9 ps and then to 100 K, and relaxed it. r²SCAN at 500 eV (PAW, Γ point, dipole correction) then relaxed it for up to 12 steps, towards 0.12 eV/Å. Atoms tagged 0 stayed where the potentials put them, and those tagged 2 moved as one body. The undoped stacks' and crystalline oxides' values were calculated beforehand in the DFT code, with the same PAW files. A threshold shift is the vacuum step of a blank, which is the same stack with a layer of HfO₂, less this stack's.", "check_against_measurements": "This method missed its check: for six elements, differences between mean shifts were 0.32 V off, where 0.25 was allowed and predicting no change gives 0.44. That supports a large change's direction, and not its size. The other quantities are unchecked. No measured shift was compared for Ba. No measured shift was compared for Nb.", "limits": "There is no silicon channel, gate metal or fixed charge, and the layer was put at the interface by hand. The potentials have no explicit long-range electrostatics. PET-MAD's energies favour large dipoles more than r²SCAN's do, so it probably exaggerates differences between layers. The slab's free faces can set its gap. The melt's height is fixed by an assumed volume for each oxide, which the added thickness mostly repeats.", "note": "This is one small glass. Its step scatters from glass to glass by 0.6 to 1.2 V, depending on the layer, so only the mean of many is a prediction. A state's shares are as the DFT code divides it among the atoms, and another division would give other shares.", "zero_of_the_shifts": "The blank only adds HfO₂ to HfO₂, which should shift nothing, yet its vacuum step lies 0.26 ± 0.05 V from that of the stack with no layer, for an unknown cause. So the zero of these shifts is unsure by about that much, and those from the blank were mostly more negative than the measured ones.", "threshold_shift_of_all_cells_V": {"mean": -0.804, "standard_error": 0.074, "cells": 128, "mean_from_the_stack_with_no_layer": -0.539}, "r2SCAN": {"vacuum_step_hafnia_less_silica_eV": -1.991, "slab_gap_eV": 2.932, "highest_filled_state_shares": {"O": 0.94, "Si": 0.04, "Hf": 0.0, "Nb": 0.0, "Ba": 0.01}, "lowest_empty_state_shares": {"O": 0.32, "Si": 0.01, "Hf": 0.06, "Nb": 0.61, "Ba": 0.0}, "threshold_shift_V": 0.701, "largest_force_left_eV_per_angstrom": 0.118, "dopants": {"Ba": {"effective_coordination_number": 4.48, "oxygen_bond_angstrom": 2.612, "share_of_its_oxygens_on_Si": 0.42, "share_of_its_oxygens_on_Hf": 0.58}, "Nb": {"effective_coordination_number": 4.52, "oxygen_bond_angstrom": 1.917, "share_of_its_oxygens_on_Si": 0.11, "share_of_its_oxygens_on_Hf": 0.79}}, "Si_O_Si_bridges": 44, "oxygens_on_one_Si": 8, "O_O_bonds": 0}, "structure_from_the_learned_potentials": {"cell_angstrom": [10.5, 10.5, 30.0], "elements": "O Si O Si O O O Si Si Si Si O O O O O O O Si O O O O O O O O Si Si O O O Si Si Si Si O O O O O Si O Si Si O O Si O O O Si Si Si O O Si O O O O O O O O O O Si Si O O Si O O O Hf Hf O O O O Hf Hf O O Hf O O O Hf Hf O Hf O O O O O O Hf Hf Hf O Hf Hf O O O O O O O O O Hf Hf Hf O O O O Hf Hf O O O Hf O O Hf O Hf Hf O Hf O O O O Hf O O O O O Nb O O Ba Nb O O O Ba O Ba O O O O O Nb O O Ba Nb", "tags": "0001110010001000011100110010001011000011000011100001111111001111101111101221112211222212211111211122221112111111111222212222221111212121221222221111111111111111111111", "positions_angstrom": [[5.39, 8.342, 5.899], [2.246, 3.444, 5.983], [2.34, 6.485, 7.967], [2.235, 9.103, 11.69], [9.024, 5.086, 10.694], [4.322, 9.481, 15.381], [1.194, 2.421, 5.265], [0.856, 8.887, 6.481], [8.908, 3.991, 9.52], [4.861, 2.137, 6.598], [2.404, 6.354, 6.338], [0.125, 1.775, 7.59], [9.944, 6.938, 12.03], [1.341, 10.381, 6.044], [5.27, 7.155, 8.215], [6.27, 3.005, 6.609], [5.158, 4.375, 8.458], [3.422, 3.855, 10.168], [1.459, 1.438, 11.286], [4.164, 5.505, 15.083], [3.773, 2.955, 5.69], [7.704, 4.504, 8.493], [7.432, 0.223, 10.38], [3.422, 4.96, 12.627], [3.962, 6.274, 5.969], [1.108, 8.76, 8.079], [2.282, 8.092, 10.379], [6.443, 4.4, 7.462], [5.823, 9.786, 6.513], [7.312, 9.922, 5.924], [9.648, 9.204, 10.434], [1.628, 7.661, 5.743], [3.833, 4.29, 14.06], [7.09, 1.764, 10.75], [0.986, 2.712, 8.57], [5.941, 8.342, 9.07], [6.418, 5.698, 6.47], [5.719, 9.681, 8.141], [2.46, 0.143, 11.313], [9.356, 4.639, 16.887], [4.353, 1.982, 8.149], [0.433, 1.247, 6.087], [5.031, 0.62, 6.039], [8.786, 10.09, 6.477], [9.803, 8.574, 11.952], [5.309, 8.396, 10.522], [3.352, 8.946, 12.953], [1.553, 7.498, 8.981], [9.752, 8.802, 6.214], [9.444, 0.815, 5.625], [1.853, 4.984, 5.648], [2.554, 4.133, 11.513], [10.417, 5.897, 10.891], [3.651, 10.17, 14.054], [0.007, 1.243, 11.824], [2.207, 2.672, 12.089], [5.84, 1.876, 13.621], [5.684, 2.418, 10.284], [0.121, 3.906, 9.218], [8.699, 10.322, 8.092], [7.572, 8.27, 9.252], [6.957, 1.838, 12.408], [5.01, 3.249, 13.677], [0.275, 6.681, 9.525], [1.616, 1.82, 9.709], [2.088, 3.343, 7.582], [1.219, 5.051, 11.373], [8.38, 9.66, 9.531], [4.586, 3.124, 9.299], [8.334, 2.617, 10.159], [4.894, 0.557, 13.417], [5.295, 6.881, 6.613], [6.174, 0.449, 20.902], [7.8, 0.512, 24.731], [7.472, 9.262, 22.917], [5.017, 5.74, 20.598], [2.077, 1.979, 15.908], [3.023, 5.397, 18.076], [10.241, 0.517, 24.68], [4.944, 9.268, 22.721], [3.845, 9.745, 18.684], [1.959, 3.964, 19.207], [1.11, 4.012, 23.206], [2.55, 4.011, 24.732], [4.991, 7.517, 24.679], [8.946, 5.762, 24.306], [0.866, 3.966, 21.068], [7.8, 4.012, 24.735], [2.223, 2.262, 22.918], [4.718, 2.364, 20.558], [7.282, 0.403, 19.065], [3.666, 0.442, 20.91], [4.713, 5.892, 17.053], [4.098, 1.929, 16.475], [2.55, 0.511, 24.732], [10.474, 2.182, 15.649], [0.854, 7.541, 21.133], [8.778, 0.687, 20.438], [7.472, 2.263, 22.919], [3.695, 5.761, 24.307], [3.696, 9.26, 24.306], [6.36, 4.013, 23.207], [3.533, 7.651, 17.297], [10.041, 5.834, 20.707], [9.704, 2.486, 20.736], [2.222, 9.262, 22.918], [5.877, 2.014, 18.854], [6.026, 7.504, 21.159], [5.763, 5.857, 18.769], [3.594, 4.225, 20.461], [0.847, 0.524, 20.999], [6.006, 3.952, 21.107], [1.445, 0.476, 17.364], [1.42, 3.51, 17.2], [2.27, 0.428, 19.498], [1.109, 0.512, 23.207], [8.946, 2.263, 24.308], [10.241, 4.017, 24.676], [10.195, 2.269, 22.722], [8.962, 7.494, 20.318], [7.801, 7.512, 24.732], [1.11, 7.512, 23.204], [8.946, 9.262, 24.306], [2.55, 7.511, 24.73], [10.194, 9.271, 22.72], [10.194, 5.771, 22.721], [4.922, 9.18, 20.552], [1.171, 9.135, 19.231], [6.208, 0.15, 17.085], [2.181, 7.308, 18.83], [2.222, 5.761, 22.918], [10.091, 9.191, 20.571], [6.36, 7.512, 23.206], [3.636, 7.416, 20.21], [6.359, 0.511, 23.206], [8.838, 4.228, 20.4], [7.473, 5.761, 22.92], [10.241, 7.517, 24.677], [5.96, 7.578, 16.615], [3.695, 2.261, 24.308], [4.945, 2.268, 22.724], [4.99, 4.016, 24.679], [4.991, 0.514, 24.678], [4.944, 5.771, 22.722], [8.261, 1.927, 17.701], [9.832, 2.94, 17.251], [0.747, 7.753, 17.128], [0.81, 8.968, 12.468], [6.134, 8.096, 12.656], [5.857, 2.241, 16.832], [8.556, 9.001, 12.839], [3.051, 2.226, 19.155], [9.753, 9.672, 15.719], [9.188, 0.836, 13.797], [2.392, 0.551, 14.498], [8.002, 6.902, 18.039], [6.288, 9.082, 18.99], [2.545, 3.545, 14.707], [0.782, 5.783, 19.111], [6.665, 1.831, 15.024], [0.204, 2.524, 19.019], [0.116, 9.529, 17.236], [5.838, 4.07, 16.767], [9.156, 9.578, 18.506], [1.203, 5.676, 15.634], [4.998, 9.134, 17.159]]}, "structure_after_r2SCAN": {"cell_angstrom": [10.5, 10.5, 30.0], "elements": "O Si O Si O O O Si Si Si Si O O O O O O O Si O O O O O O O O Si Si O O O Si Si Si Si O O O O O Si O Si Si O O Si O O O Si Si Si O O Si O O O O O O O O O O Si Si O O Si O O O Hf Hf O O O O Hf Hf O O Hf O O O Hf Hf O Hf O O O O O O Hf Hf Hf O Hf Hf O O O O O O O O O Hf Hf Hf O O O O Hf Hf O O O Hf O O Hf O Hf Hf O Hf O O O O Hf O O O O O Nb O O Ba Nb O O O Ba O Ba O O O O O Nb O O Ba Nb", "tags": "0001110010001000011100110010001011000011000011100001111111001111101111101221112211222212211111211122221112111111111222212222221111212121221222221111111111111111111111", "positions_angstrom": [[5.39, 8.342, 5.899], [2.246, 3.444, 5.983], [2.34, 6.485, 7.967], [2.34, 9.076, 11.631], [9.048, 5.032, 10.702], [4.692, 9.314, 15.183], [1.194, 2.421, 5.265], [0.856, 8.887, 6.481], [8.926, 3.976, 9.484], [4.861, 2.137, 6.598], [2.404, 6.354, 6.338], [0.125, 1.775, 7.59], [10.032, 6.878, 12.027], [1.341, 10.381, 6.044], [5.27, 7.155, 8.215], [6.27, 3.005, 6.609], [5.158, 4.375, 8.458], [3.485, 3.762, 10.206], [1.479, 1.387, 11.272], [4.602, 5.415, 14.912], [3.773, 2.955, 5.69], [7.704, 4.504, 8.493], [7.472, 0.149, 10.332], [3.482, 4.882, 12.615], [3.962, 6.274, 5.969], [1.108, 8.76, 8.079], [2.34, 8.065, 10.332], [6.443, 4.4, 7.462], [5.823, 9.786, 6.513], [7.312, 9.922, 5.924], [9.684, 9.109, 10.397], [1.628, 7.661, 5.743], [4.152, 4.205, 13.941], [7.206, 1.704, 10.656], [0.986, 2.712, 8.57], [5.941, 8.342, 9.07], [6.418, 5.698, 6.47], [5.719, 9.681, 8.141], [2.524, 0.126, 11.273], [9.754, 4.466, 16.785], [4.353, 1.982, 8.149], [0.433, 1.247, 6.087], [5.031, 0.62, 6.039], [8.786, 10.09, 6.477], [9.895, 8.513, 11.919], [5.352, 8.385, 10.534], [3.515, 8.87, 12.824], [1.553, 7.498, 8.981], [9.752, 8.802, 6.214], [9.444, 0.815, 5.625], [1.853, 4.984, 5.648], [2.588, 4.062, 11.518], [10.46, 5.836, 10.872], [3.93, 10.047, 13.918], [0.032, 1.135, 11.8], [2.178, 2.627, 12.117], [6.079, 1.794, 13.472], [5.796, 2.387, 10.233], [0.121, 3.906, 9.218], [8.699, 10.322, 8.092], [7.58, 8.224, 9.206], [7.205, 1.782, 12.3], [5.317, 3.21, 13.437], [0.292, 6.648, 9.52], [1.618, 1.83, 9.714], [2.088, 3.343, 7.582], [1.267, 5.0, 11.362], [8.417, 9.589, 9.503], [4.649, 3.093, 9.302], [8.431, 2.542, 10.022], [5.108, 0.499, 13.264], [5.295, 6.881, 6.613], [6.715, 0.18, 20.734], [8.336, 0.258, 24.55], [8.008, 9.008, 22.737], [5.546, 5.514, 20.408], [2.451, 1.801, 15.808], [3.508, 5.182, 17.939], [10.777, 0.263, 24.499], [5.479, 9.014, 22.54], [4.375, 9.574, 18.496], [2.446, 3.741, 19.061], [1.646, 3.758, 23.025], [3.085, 3.756, 24.552], [5.526, 7.262, 24.499], [9.482, 5.508, 24.125], [1.377, 3.722, 20.907], [8.336, 3.758, 24.554], [2.759, 2.008, 22.738], [5.2, 2.156, 20.403], [7.777, 0.165, 18.896], [4.184, 0.192, 20.752], [5.159, 5.717, 16.887], [4.449, 1.653, 16.396], [3.086, 0.257, 24.552], [10.852, 2.017, 15.55], [1.385, 7.277, 20.934], [9.292, 0.423, 20.274], [8.008, 2.009, 22.738], [4.23, 5.507, 24.126], [4.231, 9.006, 24.125], [6.896, 3.759, 23.027], [4.021, 7.466, 17.199], [10.517, 5.575, 20.539], [10.214, 2.211, 20.579], [2.758, 9.008, 22.737], [6.32, 1.757, 18.707], [6.564, 7.262, 20.971], [6.267, 5.656, 18.572], [4.107, 4.013, 20.298], [1.359, 0.284, 20.84], [6.522, 3.712, 20.922], [1.911, 0.269, 17.24], [1.824, 3.343, 17.078], [2.791, 0.193, 19.34], [1.645, 0.258, 23.026], [9.482, 2.008, 24.127], [10.777, 3.763, 24.496], [10.731, 2.015, 22.541], [9.474, 7.253, 20.159], [8.337, 7.258, 24.551], [1.646, 7.258, 23.024], [9.481, 9.008, 24.126], [3.086, 7.256, 24.55], [10.73, 9.017, 22.54], [10.729, 5.517, 22.54], [5.448, 8.935, 20.367], [1.684, 8.909, 19.071], [6.704, -0.06, 16.879], [2.647, 7.055, 18.712], [2.758, 5.506, 22.737], [10.597, 8.952, 20.395], [6.895, 7.258, 23.026], [4.161, 7.198, 20.043], [6.895, 0.257, 23.025], [9.349, 3.955, 20.232], [8.008, 5.507, 22.739], [10.777, 7.263, 24.496], [6.403, 7.402, 16.396], [4.231, 2.007, 24.127], [5.481, 2.014, 22.543], [5.526, 3.762, 24.498], [5.527, 0.259, 24.498], [5.479, 5.516, 22.542], [8.714, 1.712, 17.596], [10.251, 2.767, 17.162], [1.249, 7.504, 16.998], [0.91, 8.925, 12.406], [6.27, 7.891, 12.614], [6.198, 2.016, 16.713], [8.657, 8.927, 12.828], [3.527, 2.007, 19.03], [10.268, 9.421, 15.563], [9.345, 0.69, 13.85], [2.67, 0.39, 14.404], [8.47, 6.753, 17.852], [6.79, 8.85, 18.782], [2.98, 3.389, 14.691], [1.249, 5.524, 18.949], [6.906, 1.699, 14.867], [0.694, 2.272, 18.869], [0.63, 9.287, 17.08], [6.183, 3.839, 16.614], [9.664, 9.332, 18.347], [1.468, 5.444, 15.476], [5.452, 8.951, 16.946]]}, "run_times": ["melt and quench of 2 cells with the learned potential PET-MAD, 64 runs (166 atoms): 2,887 to 5,037 s each on 4 vCPUs (AMD EPYC, Intel Xeon).", "r²SCAN relaxation, 128 runs (166 atoms): 111 to 1,310 s each on 16 vCPUs (AMD EPYC, Intel Xeon).", "HSE06 single point, 4 runs (166 atoms): 377 to 458 s each on 16 vCPUs (AMD EPYC)."]}